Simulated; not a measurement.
{"formula": "Y4GeTeS2", "space_group": "P2/m", "property": "plasma frequency and Fermi velocity", "method": {"name": "r²SCAN", "program": "The DFT code and BoltzTraP2 26.3.1", "known_error": "In our tests on 28 metals, its plasma frequencies missed the measured ones by 13% in the median and were mostly too high, most of all in the magnets Fe and FeSn, at 1.7 and 2.6 times the measured."}, "notes": ["BoltzTraP2 interpolated the bands from 793 irreducible k-points. The sums over the Fermi surface are at 300 K, without spin–orbit coupling. The plasma frequency is Drude's, unscreened. All electrons are taken to have one mean free path λ, which isn't calculated. Correlations that make electrons heavier are left out."], "structure": {"cell": {"a": 7.039, "b": 4.083, "c": 7.179, "beta": 109.34}, "sites": [["Y", "2m", 0.2704, 0, 0.7778], ["Y", "2n", 0.2553, 0.5, 0.2352], ["Ge", "1a", 0, 0, 0], ["Te", "1f", 0, 0.5, 0.5], ["S", "1e", 0.5, 0.5, 0], ["S", "1g", 0.5, 0, 0.5]], "relaxed_in": "r²SCAN", "starting_structure": "a calculated one from the Alexandria database"}, "values": {"plasma_frequency_eV": 3.53, "rms_fermi_velocity_1e5_m_per_s": 6.15, "resistivity_times_mean_free_path_1e-16_ohm_m2": 25.8, "lowest_plasma_frequency_eV": 2.94, "highest_plasma_frequency_eV": 4.11, "resistivity_times_mean_free_path_along_best_axis_1e-16_ohm_m2": 20.0, "resistivity_times_mean_free_path_along_worst_axis_1e-16_ohm_m2": 36.1}, "ground_state": {"method": "r²SCAN", "program": "dft", "energy_above_hull_meV_per_atom": 58, "magnetic_order": "none"}, "notes_on_the_results": {"notes": ["The plasma frequency is 4.11 eV at 8° from a, 3.43 along b and 2.94 at 8° from the normal to the ab plane, with a root mean square of 3.53. On their own k-mesh, these sums have 0.31 states per eV and atom at the Fermi level.", "The resistivity times λ is 20.0 × 10⁻¹⁶ Ω m² at 8° from a, 25.9 along b and 36.1 at 8° from the normal to the ab plane, with a harmonic mean of 25.8."]}, "run_times": {"this_property": ["r²SCAN single point with band energies, 5 runs (8 atoms, 240 k-points): from 7 s (bands at 320 k-points) to 13 s (bands at 793 k-points) on 16 vCPUs, summing to 46 s.", "BoltzTraP2, band interpolation and Boltzmann transport, 3 runs (8 atoms, 3 bands): from 3 s (113 irreducible k-points) to 5 s (793 irreducible k-points) on 4 vCPUs (AMD EPYC), summing to 11 s.", "Together these used 13 vCPU-minutes."]}}